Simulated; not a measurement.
{"formula": "Ca2Pt3AgSn4", "space_group": "P-4m2", "property": "relaxed structure and formation energy", "method": {"name": "r²SCAN", "program": "our DFT code", "known_error": "On alloys and other crystals with few anions or none in our tests, it missed measured formation enthalpies by 0.05 eV per atom and volumes by 1.5% on average. Its competing phases and elements may have used any of our builds. Put on one zero, their energies agreed within 0.13 meV per atom in nine of ten, but about one magnetic run in fifty ended in another state."}, "notes": ["A learned potential took the relaxation's first steps, and DFT finished it. No distortion of lower symmetry was looked for, except any that an order of spins or orbitals brings, so the crystal may be unstable against one.", "The values with spin–orbit coupling rest on a further run, with no atom moved. All the others leave it out. In our tests on six compounds, our DFT code and VASP differed by 0.01 eV per atom on average in the coupling's effect on the formation energy.", "The hull is built from a list of measured and predicted phases of these elements, in the same method. Most of those were relaxed by a learned potential and then loosely by DFT, which in a few left the potential's cell as it was.", "In our tests the cohesive energies of 22 transition metals missed by 0.4 eV per atom on average, and a compound carries its elements' errors in proportion.", "The states at the Fermi level are averaged over about 0.1 eV.", "A label such as Pt1 counts that element's sites, in the structure's order.", "The formation energy is relative to fcc Ca, fcc Pt, fcc Ag and grey Sn.", "Our list of phases has no other structure of this formula, so none was compared.", "r²SCAN puts grey tin, the reference for Sn, about 0.1 eV per atom too far below white tin, the metal (against the real difference in Mehl et al., arXiv:2010.07168). So a metal's formation energy can be about 0.1 eV too high for each Sn atom, as our fit to measured intermetallics also finds, with a wide scatter. That changes its energy above the hull only where elemental Sn is a competing phase."], "values": {"formation_energy_eV_per_atom": -0.68, "energy_above_hull_meV_per_atom": 67, "cohesive_energy_eV_per_atom": 4.39, "band_gap_eV": 0.0, "states_at_fermi_level_per_eV_per_atom": 0.4, "unenhanced_sommerfeld_coefficient_mJ_per_K2_per_mol_of_atoms": 0.94, "density_g_per_cm3": 9.13, "volume_Å3_per_atom": 22.71, "magnetic_order": "none", "formation_energy_with_spin_orbit_eV_per_atom": -0.661, "band_gap_with_spin_orbit_eV": 0.0, "states_at_fermi_level_with_spin_orbit_per_eV_per_atom": 0.4, "dimensions_of_bonding": 3, "is_polar": false, "nearest_neighbours_Å": {"Pt–Sn": 2.6, "Ag–Sn": 2.71, "Ca–Sn": 3.45}, "neighbours": {"Ca": "8 Sn (4 at 3.45 and 4 at 3.59 Å), 6 Pt at 3.51 Å and 2 Ag at 3.51 Å [1 more Sn at 4.12 Å]", "Pt1": "4 Sn at 2.71 Å, 4 Ag at 3.23 Å and 4 Ca at 3.51 Å", "Pt2": "5 Sn (1 at 2.60 and 4 at 2.67 Å) and 4 Ca at 3.51 Å", "Ag": "4 Sn at 2.71 Å, 4 Pt at 3.23 Å and 4 Ca at 3.51 Å", "Sn1 and Sn2": "4 Pt at 2.67 Å, 4 Sn at 3.23 Å and 4 Ca at 3.59 Å [distorted cuboctahedron]", "Sn3": "3 Pt (1 at 2.60 and 2 at 2.71 Å), 2 Ag at 2.71 Å and 4 Ca at 3.45 Å [1 more Ca at 4.12 Å]"}, "lowest_mixture_of_other_formulas": [{"formula": "Ca2Pt3Sn5", "space_group": "Pnma", "share_of_atoms": 0.5, "formation_energy_eV_per_atom": -0.773, "structure_is_from": "the Materials Project"}, {"formula": "CaPtSn", "space_group": "Pnma", "share_of_atoms": 0.3, "formation_energy_eV_per_atom": -1.0, "structure_is_from": "the Materials Project"}, {"formula": "PtSn", "space_group": "P6_3/mmc", "share_of_atoms": 0.1, "formation_energy_eV_per_atom": -0.607, "structure_is_from": "the Materials Project"}, {"formula": "Ag", "share_of_atoms": 0.1}], "energy_above_that_mixture_meV_per_atom": 67}, "structure": {"cell": {"a": 4.568, "c": 10.883}, "sites": [["Ca", "2g", 0, 0.5, 0.2453], ["Pt", "1a", 0, 0, 0], ["Pt", "2g", 0, 0.5, 0.6275], ["Ag", "1b", 0.5, 0.5, 0], ["Sn", "1c", 0.5, 0.5, 0.5], ["Sn", "1d", 0, 0, 0.5], ["Sn", "2g", 0, 0.5, 0.8667]], "relaxed_in": "r²SCAN", "before_relaxation": {"source": "a calculated one from the Alexandria database", "space_group": "P-4m2", "cell": {"a": 4.578, "c": 11.069}, "sites": [["Ca", "2g", 0, 0.5, 0.2449], ["Pt", "1a", 0, 0, 0], ["Pt", "2g", 0, 0.5, 0.6299], ["Ag", "1b", 0.5, 0.5, 0], ["Sn", "1c", 0.5, 0.5, 0.5], ["Sn", "1d", 0, 0, 0.5], ["Sn", "2g", 0, 0.5, 0.8666]]}}, "repeats": [{"of": "relaxation and ground state", "report": ["VASP relaxed Ca₂Pt₃AgSn₄ again in r²SCAN, from our DFT code's structure but with its own starting spins, with VASP's own PAW files and energies of the elements. Our DFT code's values are in brackets.", "It has space group P-4m2, with a = 4.552 Å (4.568 Å), c = 10.957 Å (10.883 Å), and no atom shifted by more than 0.013 Å within the cell.", "Formation energy: −0.680 eV per atom (−0.680).", "Volume: 22.70 Å³ per atom (22.71).", "Gap: 0.00 eV (0.00)."], "run_times": {"this_calculation": ["The learned potential PET-OMat, finite-difference Hessian to precondition DFT's relaxation, 2 runs (10 atoms): 7 to 11 s each on 4 vCPUs (Intel Xeon)."]}}], "notes_on_the_results": {"notes": ["No lower state came from starting with parallel spins."]}, "run_times": {"relaxation_and_ground_state": ["The learned potential PET-MAD, first guess at the structure, which DFT may not use (10 atoms): 9 s on 4 vCPUs (Intel Xeon).", "Our DFT code, r²SCAN single point, 5 runs (10 atoms): from 10 s (144 k-points, light settings) to 23 s (384 k-points) on 4 vCPUs (AMD EPYC), summing to 80 s.", "Our DFT code, r²SCAN relaxation (10 atoms, 192 k-points, 5 steps): 13 s on 16 vCPUs (AMD EPYC).", "Our DFT code, r²SCAN single point with band energies (10 atoms, 196 k-points, bands at 121 k-points): 19 s on 16 vCPUs (Intel Xeon).", "Our DFT code, r²SCAN single point with density of states (10 atoms, 147 k-points, 1,176-point k-mesh for the density of states): 15 s on 16 vCPUs (Intel Xeon).", "Our DFT code, r²SCAN+SOC single point with density of states (10 atoms, 147 k-points, 1,176-point k-mesh for the density of states): 46 s on 16 vCPUs (AMD EPYC).", "Together these used 31 vCPU-minutes."]}}